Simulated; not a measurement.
{"material": "Cu(001) on KBr(110) (rock salt structure)", "family": "metal films on oxides and halides", "design": {"metal": "Cu(001)", "substrate": "KBr(110)"}, "interface": "Cu(001) on KBr(110) (rock salt structure)", "metal_structure": "fcc", "model": "A clean film on a clean face, at 0 K. It is strained to a common cell with at least six of its atoms to a layer, and never to a smaller one or a multiple of that, even where the two lattices match, so it usually meets the face at many different sites. The work of adhesion is the work to part them, or twice the metal's surface energy if that is less. The contact angle follows from it by the Young–Dupré equation.", "method": "r²SCAN+rVV10 with PAW at 450 eV, in the DFT code. The learned potential PET-MAD searched for the face's reconstruction and the film's placing, and DFT relaxed the lowest that it found, with the ceramic's lower half held and the film's outer layers rigid. There is no dipole correction. Each material's crystal and surface energy, and an insulator's band edges, were calculated once beforehand, and aren't among this design's timed runs.", "check_against_measurements": {"summary": "The work of adhesion was compared with published wetting, mostly read at second hand (Harding 1970, Ogino 1973, Li 1992, Gladkikh 2015, and others). Nearly all is of liquid drops, whose works were divided by 0.78, the median ratio of the liquids' measured tensions to the calculated surface energies. On 46 pairs, changes were 0.73 J/m² off, against 0.84 for predicting none, but changes of substrate alone were no better than predicting none, and Fe, Co and Ni on silica came out about 1 J/m² too low. So the least change is supported only for a change of metal. A single contact angle, fitted to all pairs, does better, at 0.60. Pairs that reacted in the laboratory were left out, though some are allowed here, such as Ti on MgO. The angle was not scored, and the height and the barrier are unchecked. Three pairs that were found later, on Y₂O₃ and BaTiO₃, were missed by 0.4 to 0.6 J/m², and leave those figures nearly as they are. Only 16 of the listed crystals were compared, so the rest are unchecked, as are films of Sb, Bi and compounds.", "properties": {"work of adhesion": {"bar": "missed, with an error in a change of 0.73 J/m² where at most 0.45 was allowed, and 73% of signs right where 80% were needed", "least_change_taken_as_resolved": "0.8 J/m²"}}, "failed": {"a work of adhesion's change between two substrates": "an error in a change of 0.68 J/m², against a bar of 0.45 and 0.60 for predicting no change"}}, "work_of_adhesion_J_per_m2": 0.5, "work_to_part_J_per_m2": 0.5, "work_to_part_before_sides_relax_J_per_m2": 0.53, "work_to_part_by_PET_MAD_J_per_m2": 0.29, "given_back_as_sides_relax_J_per_m2": {"film": 0.02, "ceramic": 0.01}, "contact_angle_degrees": 139, "metal_surface_energy_J_per_m2": 2.02, "ceramic_surface_energy_mean_of_both_faces_J_per_m2": 0.32, "first_layer_above_highest_ceramic_atom_angstrom": 2.59, "first_layer_to_nearest_ceramic_atom": {"Cu–Br": {"least_angstrom": 2.6, "mean_angstrom": 3.48, "film_atoms": 19, "film_atoms_near_the_least": 5, "near_means_within_angstrom": 0.35}, "Cu–K": {"least_angstrom": 3.05, "mean_angstrom": 3.68, "film_atoms": 19, "film_atoms_near_the_least": 6, "near_means_within_angstrom": 0.35}}, "in_the_top_angstrom_of_a_cell_of_the_bare_face": "1 Br and 1 K", "area_angstrom2": 120.9, "film_principal_strains": [0.0113, -0.0079], "angle_as_laid_between_film_shortest_in_plane_bond_and_face_shortest_repeat_degrees": 15.8, "k_mesh": [3, 2, 1], "electron_barrier_with_HSE06_edges_eV": 2.05, "ceramic_HSE06_gap_on_its_mesh_eV": 5.69, "barrier_range_over_the_middle_atoms_eV": 0.51, "barrier_definition": "The bulk's HSE06 conduction edge, lined up on the electrostatic potential at the slab's middle atoms, less the slab's r²SCAN+rVV10 Fermi level. The range is the span of those atoms' line-ups. That span is between single sites of a thin, relaxed slab, and isn't the mean's error. In 173 test designs the innermost atoms alone moved the mean by at most about 0.25 eV.", "bulk_HSE06_and_r2SCAN_edges_seconds_on_16_CPUs": 6, "crystals": ["KBr is indexed in Fm-3m, with a = 6.537 Å, as DFT relaxed it. It started from the Crystallography Open Database's entry 9008650, which PET-MAD relaxed first."], "structure_relaxed_by_PET_MAD": {"cell_angstrom": [[4.622, 6.537, 0.0], [-13.866, 6.537, 0.0], [0.0, 0.0, 26.067]], "elements": ["Br", "Br", "Br", "Br", "K", "K", "K", "K", "Br", "Br", "Br", "Br", "K", "K", "K", "K", "Br", "Br", "Br", "Br", "K", "K", "K", "K", "Br", "Br", "Br", "Br", "K", "K", "K", "K", "Cu", "Cu", "Cu", "Cu", "Cu", "Cu", "Cu", "Cu", "Cu", "Cu", "Cu", "Cu", "Cu", "Cu", "Cu", "Cu", "Cu", "Cu", "Cu", "Cu", "Cu", "Cu", "Cu", "Cu", "Cu", "Cu", "Cu", "Cu", "Cu", "Cu", "Cu", "Cu", "Cu", "Cu", "Cu", "Cu", "Cu", "Cu", "Cu", "Cu", "Cu", "Cu", "Cu", "Cu", "Cu", "Cu", "Cu", "Cu", "Cu", "Cu", "Cu", "Cu", "Cu", "Cu", "Cu", "Cu", "Cu", "Cu", "Cu", "Cu", "Cu", "Cu", "Cu", "Cu", "Cu", "Cu", "Cu", "Cu", "Cu", "Cu", "Cu", "Cu", "Cu", "Cu", "Cu", "Cu"], "positions_angstrom": [[-9.24, 9.803, 5.5], [-4.618, 9.803, 5.5], [0.005, 3.266, 5.5], [-4.618, 3.266, 5.5], [-9.247, 6.532, 5.529], [-4.625, 6.532, 5.529], [-9.247, 13.068, 5.529], [-0.003, 6.532, 5.529], [-6.933, 6.537, 7.754], [-2.311, 6.537, 7.754], [-11.555, 6.537, 7.754], [2.311, 6.537, 7.754], [-6.933, 9.805, 7.754], [-6.933, 3.268, 7.754], [2.311, 3.268, 7.754], [-2.311, 3.268, 7.754], [-9.219, 9.794, 10.094], [-4.627, 9.79, 10.065], [-0.008, 3.259, 10.102], [-4.625, 3.26, 10.091], [-9.2, 6.522, 10.127], [-4.67, 6.523, 10.134], [0.04, -0.011, 10.187], [-0.055, 6.523, 10.188], [-6.95, 6.461, 12.675], [-2.562, 6.554, 12.65], [-11.297, 6.528, 12.628], [2.288, 6.488, 12.49], [-6.897, 9.766, 12.312], [-2.332, 9.77, 12.28], [-11.54, 9.768, 12.298], [-2.317, 3.249, 12.323], [-2.918, 15.576, 15.323], [-3.627, 13.16, 15.133], [-4.346, 10.72, 15.252], [-0.488, 14.912, 15.249], [-5.318, 16.256, 15.266], [-6.109, 13.86, 15.085], [-6.785, 11.411, 15.222], [-7.764, 16.916, 15.3], [-8.549, 14.555, 15.256], [-9.216, 12.104, 15.248], [-10.156, 17.598, 15.272], [-10.949, 15.243, 15.295], [-7.025, 19.338, 15.069], [-12.6, 18.277, 15.166], [-13.391, 15.907, 15.261], [-9.462, 20.035, 15.236], [-1.192, 12.459, 15.131], [-15.79, 16.587, 15.332], [-11.91, 20.727, 15.12], [-1.317, 16.437, 17.0], [-2.041, 13.988, 16.973], [-2.794, 11.636, 16.975], [-3.503, 9.163, 16.982], [-3.758, 17.129, 17.006], [-4.497, 14.654, 16.953], [-5.215, 12.318, 16.934], [-6.201, 17.82, 16.973], [-6.894, 15.356, 16.971], [-7.635, 12.989, 16.963], [-8.602, 18.509, 16.974], [-9.347, 16.071, 17.021], [-10.097, 13.648, 16.972], [-11.064, 19.181, 16.96], [-11.8, 16.786, 16.988], [-12.506, 14.336, 16.971], [-13.48, 19.854, 16.93], [-14.215, 17.5, 16.967], [-14.95, 15.015, 16.988], [-2.903, 15.562, 18.786], [-3.633, 13.154, 18.786], [-4.363, 10.746, 18.786], [-0.471, 14.874, 18.786], [-5.336, 16.25, 18.786], [-6.066, 13.842, 18.786], [-6.796, 11.434, 18.786], [-7.769, 16.939, 18.786], [-8.498, 14.53, 18.786], [-9.228, 12.122, 18.786], [-10.201, 17.627, 18.786], [-10.931, 15.218, 18.786], [-7.039, 19.347, 18.786], [-12.634, 18.315, 18.786], [-13.364, 15.906, 18.786], [-9.472, 20.035, 18.786], [-1.2, 12.466, 18.786], [-15.796, 16.594, 18.786], [-11.904, 20.723, 18.786], [-1.322, 16.423, 20.567], [-2.052, 14.014, 20.567], [-2.782, 11.606, 20.567], [-3.512, 9.198, 20.567], [-3.755, 17.111, 20.567], [-4.484, 14.702, 20.567], [-5.214, 12.294, 20.567], [-6.187, 17.799, 20.567], [-6.917, 15.39, 20.567], [-7.647, 12.982, 20.567], [-8.62, 18.487, 20.567], [-9.35, 16.078, 20.567], [-10.08, 13.67, 20.567], [-11.053, 19.175, 20.567], [-11.783, 16.767, 20.567], [-12.512, 14.358, 20.567], [-13.485, 19.863, 20.567], [-14.215, 17.455, 20.567], [-14.945, 15.046, 20.567]]}, "structure_relaxed_by_DFT": {"cell_angstrom": [[4.622, 6.537, 0.0], [-13.866, 6.537, 0.0], [0.0, 0.0, 26.067]], "elements": ["Br", "Br", "Br", "Br", "K", "K", "K", "K", "Br", "Br", "Br", "Br", "K", "K", "K", "K", "Br", "Br", "Br", "Br", "K", "K", "K", "K", "Br", "Br", "Br", "Br", "K", "K", "K", "K", "Cu", "Cu", "Cu", "Cu", "Cu", "Cu", "Cu", "Cu", "Cu", "Cu", "Cu", "Cu", "Cu", "Cu", "Cu", "Cu", "Cu", "Cu", "Cu", "Cu", "Cu", "Cu", "Cu", "Cu", "Cu", "Cu", "Cu", "Cu", "Cu", "Cu", "Cu", "Cu", "Cu", "Cu", "Cu", "Cu", "Cu", "Cu", "Cu", "Cu", "Cu", "Cu", "Cu", "Cu", "Cu", "Cu", "Cu", "Cu", "Cu", "Cu", "Cu", "Cu", "Cu", "Cu", "Cu", "Cu", "Cu", "Cu", "Cu", "Cu", "Cu", "Cu", "Cu", "Cu", "Cu", "Cu", "Cu", "Cu", "Cu", "Cu", "Cu", "Cu", "Cu", "Cu", "Cu", "Cu"], "positions_angstrom": [[-9.24, 9.803, 5.5], [-4.618, 9.803, 5.5], [0.005, 3.266, 5.5], [-4.618, 3.266, 5.5], [-9.247, 6.532, 5.529], [-4.625, 6.532, 5.529], [-9.247, 13.068, 5.529], [-0.003, 6.532, 5.529], [-6.933, 6.537, 7.754], [-2.311, 6.537, 7.754], [-11.555, 6.537, 7.754], [2.311, 6.537, 7.754], [-6.933, 9.805, 7.754], [-6.933, 3.268, 7.754], [2.311, 3.268, 7.754], [-2.311, 3.268, 7.754], [-9.217, 9.799, 10.107], [-4.626, 9.794, 10.081], [-0.007, 3.259, 10.117], [-4.635, 3.262, 10.1], [-9.211, 6.53, 10.158], [-4.649, 6.527, 10.168], [0.038, -0.005, 10.209], [-0.043, 6.528, 10.197], [-6.936, 6.497, 12.628], [-2.428, 6.588, 12.592], [-11.394, 6.554, 12.592], [2.293, 6.517, 12.491], [-6.9, 9.786, 12.323], [-2.334, 9.806, 12.304], [-11.535, 9.801, 12.317], [-2.338, 3.274, 12.327], [-2.92, 15.582, 15.302], [-3.631, 13.159, 15.143], [-4.354, 10.72, 15.243], [-0.484, 14.907, 15.234], [-5.326, 16.255, 15.261], [-6.09, 13.856, 15.105], [-6.787, 11.408, 15.235], [-7.774, 16.919, 15.29], [-8.534, 14.554, 15.237], [-9.215, 12.096, 15.232], [-10.173, 17.599, 15.261], [-10.936, 15.241, 15.275], [-7.031, 19.341, 15.082], [-12.623, 18.272, 15.196], [-13.382, 15.905, 15.258], [-9.474, 20.039, 15.219], [-1.187, 12.451, 15.139], [-15.788, 16.581, 15.313], [-11.917, 20.724, 15.132], [-1.319, 16.427, 16.988], [-2.045, 13.993, 16.959], [-2.792, 11.626, 16.962], [-3.502, 9.168, 16.97], [-3.762, 17.124, 16.996], [-4.493, 14.664, 16.948], [-5.212, 12.314, 16.93], [-6.204, 17.818, 16.961], [-6.901, 15.365, 16.966], [-7.641, 12.988, 16.954], [-8.613, 18.51, 16.959], [-9.347, 16.069, 17.004], [-10.088, 13.648, 16.953], [-11.063, 19.178, 16.953], [-11.792, 16.772, 16.984], [-12.502, 14.335, 16.954], [-13.486, 19.855, 16.926], [-14.221, 17.483, 16.967], [-14.946, 15.017, 16.978], [-2.904, 15.56, 18.762], [-3.633, 13.152, 18.762], [-4.363, 10.743, 18.762], [-0.471, 14.872, 18.762], [-5.336, 16.248, 18.762], [-6.066, 13.84, 18.762], [-6.796, 11.432, 18.762], [-7.769, 16.936, 18.762], [-8.499, 14.528, 18.762], [-9.229, 12.12, 18.762], [-10.202, 17.624, 18.762], [-10.932, 15.216, 18.762], [-7.039, 19.344, 18.762], [-12.634, 18.312, 18.762], [-13.364, 15.904, 18.762], [-9.472, 20.032, 18.762], [-1.201, 12.464, 18.762], [-15.797, 16.592, 18.762], [-11.905, 20.72, 18.762], [-1.322, 16.42, 20.543], [-2.052, 14.012, 20.543], [-2.782, 11.604, 20.543], [-3.512, 9.195, 20.543], [-3.755, 17.108, 20.543], [-4.485, 14.7, 20.543], [-5.215, 12.292, 20.543], [-6.188, 17.796, 20.543], [-6.918, 15.388, 20.543], [-7.647, 12.98, 20.543], [-8.62, 18.484, 20.543], [-9.35, 16.076, 20.543], [-10.08, 13.668, 20.543], [-11.053, 19.172, 20.543], [-11.783, 16.764, 20.543], [-12.513, 14.356, 20.543], [-13.486, 19.86, 20.543], [-14.216, 17.452, 20.543], [-14.945, 15.044, 20.543]]}, "notes_on_the_results": {"warnings": ["The ceramic's top, from which the height is taken, is at its highest Br, and 0.24 Å above the bare face's. Of the atoms in its outer 1 Å, 4 of 4 Br have risen by 0.11 to 0.25 Å. The rest have kept their heights within 0.1 Å."]}, "run_times": ["search of a film's placings with PET-MAD (108 atoms): 66 s on 16 vCPUs (AMD EPYC).", "r²SCAN+rVV10 relaxation of a slab, 5 runs (32 to 108 atoms): 33 to 191 s each on 16 vCPUs (AMD EPYC, Intel Xeon).", "r²SCAN+rVV10 levels of a slab (108 atoms): 103 s on 16 vCPUs (AMD EPYC)."]}